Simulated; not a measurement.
{"formula": "LaSc2Zn", "space_group": "Immm", "property": "altermagnetism and spin splitting", "method": {"name": "r²SCAN", "program": "dft", "known_error": "Its classing of a given order agreed with a second analysis for all 137 antiferromagnets in our tests, so it is as sure as the calculated order and structure."}, "caution": "The crystal's structure or ground state is in some doubt; see the notes after the results.", "structure": {"cell": {"a": 3.465, "b": 5.421, "c": 10.762}, "sites": [["La", "2a", 0, 0, 0], ["Sc", "4j", 0.5, 0, 0.2887], ["Zn", "2c", 0.5, 0.5, 0]], "relaxed_in": "r²SCAN", "starting_structure": "a calculated one from the Alexandria database"}, "values": {"is_altermagnet": false, "largest_spin_moment_within_a_sphere_μB": 0.23}, "ground_state": {"method": "r²SCAN", "program": "dft", "energy_above_hull_meV_per_atom": 92, "magnetic_order": "antiferromagnetic"}, "notes_on_the_results": {"notes": ["In the calculated order, spins are parallel out to 3.47 Å, and opposed in all of the Sc–Sc pairs at 4.55 Å and in none at 5.42 Å. The real crystal's pattern can be another.", "It isn't an altermagnet, since a translation takes one spin's atoms to the other's, which makes the two spins' bands the same at every k-point. None of the orders that were searched is one.", "The remaining notes are on the crystal's structure and ground state.", "Only some starts reach its moments, and DFT often gives such a metal moments that the real one lacks, so this one's may not be real."]}}